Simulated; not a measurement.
{"formula": "In2Te5", "space_group": "I4/m", "property": "phonon spectrum", "method": {"name": "harmonic phonons by finite displacements in r²SCAN+rVV10", "program": "The DFT code for the forces and phonopy 4.13 for the interpolation, with our own scripts for the force constants and sums", "known_error": "In our tests of r²SCAN on insulators without moments, the highest optical frequency at Γ, without any longitudinal shift, was typically 1.3% from the measured one (91 crystals) and the entropy at 298 K 1.2% (62), with nine in ten within about 6 and 4%, but one soft polar mode was 30% too low."}, "notes": ["The force constants are from frozen waves at 4 distinct wavevectors, on a superlattice that is at least 13 Å across.", "The LO–TO splitting is from Born charges and ε∞ found by perturbation theory with r²SCAN.", "The sums over the modes are given whether or not the crystal survives to each temperature, and leave out anharmonicity and thermal expansion.", "An instability between the calculated wavevectors could be missed, as could a weak one to a uniform strain.", "The Debye temperature is that of a Debye spectrum with the same mean frequency, and can lie far from the usual one, which rests on the sound waves.", "The dispersion's lines are in the reciprocal axes of the conventional cell, and run from Γ up to the wave that doubles the primitive cell. A point with * is interpolated, which is least sure for the lowest branches, and can make a real mode imaginary. At ζ = 0 the longitudinal modes have their shift for that direction.", "Wavevectors q are in the reciprocal axes of the conventional cell.", "The values leave out spin–orbit coupling.", "The remaining notes are on the crystal's structure and ground state.", "The gap in r²SCAN+rVV10 is typically 20 to 30% too narrow, by our tests."], "values": {"has_imaginary_modes": false, "highest_frequency_cm-1": 197, "optical_frequencies_at_gamma_cm-1": [45, 45, 62, 62, 83, 84, 97, 98, 98, 103, 109, 130, 143, 143, 156, 161, 161, 194], "frequencies_at_zone_boundary_cm-1": {"q = (1/2, 0, 1/2)": [29, 36, 44, 47, 49, 54, 63, 64, 83, 97, 100, 101, 108, 121, 125, 143, 147, 166, 170, 177, 181], "q = (1/2, 1/2, 0)": [33, 37, 40, 40, 48, 48, 55, 78, 83, 101, 102, 107, 108, 120, 133, 144, 147, 155, 165, 175, 189], "q = (0, 0, 1)": [39, 39, 41, 41, 52, 54, 54, 76, 90, 92, 101, 101, 107, 118, 136, 141, 141, 158, 173, 173, 197]}, "dispersion_cm-1": {"(ζ, 0, 0)": {"ζ = 0": [0, 0, 0, 45, 45, 62, 62, 83, 84, 97, 98, 103, 109, 125, 130, 143, 143, 156, 161, 173, 194], "ζ = 1/4*": [17, 18, 27, 42, 48, 55, 57, 83, 83, 97, 99, 105, 109, 123, 131, 142, 145, 156, 163, 174, 193], "ζ = 1/2*": [30, 32, 38, 43, 47, 50, 51, 81, 84, 96, 101, 107, 112, 118, 133, 141, 146, 157, 167, 175, 192], "ζ = 3/4*": [38, 39, 39, 41, 51, 52, 52, 78, 88, 93, 102, 104, 110, 116, 135, 140, 143, 158, 171, 174, 195], "ζ = 1": [39, 39, 41, 41, 52, 54, 54, 76, 90, 92, 101, 101, 107, 118, 136, 141, 141, 158, 173, 173, 197]}, "(ζ, ζ, 0)": {"ζ = 0": [0, 0, 0, 45, 45, 62, 62, 83, 84, 97, 98, 103, 109, 125, 130, 143, 143, 156, 161, 173, 194], "ζ = 1/8*": [13, 14, 18, 45, 45, 58, 59, 82, 83, 98, 101, 104, 109, 124, 131, 143, 144, 156, 162, 173, 193], "ζ = 1/4*": [24, 26, 33, 43, 46, 53, 54, 80, 84, 99, 102, 107, 109, 122, 132, 143, 145, 156, 163, 174, 192], "ζ = 3/8*": [31, 33, 41, 41, 47, 49, 53, 78, 83, 101, 101, 108, 108, 120, 133, 144, 146, 155, 165, 175, 190], "ζ = 1/2": [33, 37, 40, 40, 48, 48, 55, 78, 83, 101, 102, 107, 108, 120, 133, 144, 147, 155, 165, 175, 189]}, "(0, 0, ζ)": {"ζ = 0": [0, 0, 0, 45, 45, 62, 62, 84, 86, 97, 98, 98, 103, 109, 130, 143, 143, 161, 161, 175, 194], "ζ = 1/4*": [13, 13, 32, 46, 46, 62, 62, 75, 86, 96, 97, 97, 98, 118, 128, 143, 143, 162, 162, 179, 190], "ζ = 1/2*": [24, 24, 46, 46, 58, 59, 62, 62, 86, 93, 96, 96, 101, 124, 127, 143, 143, 166, 166, 180, 186], "ζ = 3/4*": [32, 32, 45, 45, 52, 58, 58, 73, 89, 92, 99, 99, 105, 120, 133, 141, 141, 166, 171, 171, 194], "ζ = 1": [39, 39, 41, 41, 52, 54, 54, 76, 90, 92, 101, 101, 107, 118, 136, 141, 141, 158, 173, 173, 197]}}, "density_of_states": {"bin_width_cm-1": 10, "percent_of_modes": [0, 1, 3, 8, 12, 9, 2, 3, 5, 7, 11, 4, 5, 2, 10, 1, 8, 5, 3, 2]}, "mean_frequency_cm-1": 100, "mean_frequency_by_element_cm-1": {"In": 112, "Te": 95}, "debye_temperature_of_the_mean_frequency_K": 192, "widest_gap_cm-1": 8, "branch_groups": [{"branches": 17, "range_cm-1": [0, 147], "kinetic_energy_percent": {"Te": 78, "In": 22}}, {"branches": 4, "range_cm-1": [155, 197], "kinetic_energy_percent": {"In": 55, "Te": 45}}], "zero_point_energy_meV_per_atom": 18.6, "vibrational_free_energy_meV_per_atom": {"50 K": 17, "100 K": 8, "200 K": -23, "298 K": -67, "600 K": -244, "1000 K": -539}, "vibrational_entropy_J_per_K_mol_atoms": {"50 K": 9.9, "100 K": 21.9, "200 K": 37.5, "298 K": 47.1, "600 K": 64.3, "1000 K": 77.0}, "isochoric_heat_capacity_J_per_K_mol_atoms": {"50 K": 13.7, "100 K": 20.6, "200 K": 23.7, "298 K": 24.4, "600 K": 24.8, "1000 K": 24.9}, "isochoric_specific_heat_at_298_K_J_per_g_K": 0.197, "mean_on_site_force_constant_N_per_m": {"In": 108, "Te": 83}, "rms_displacement_along_one_axis_at_298_K_Å": {"In": 0.132, "Te": 0.127}, "rms_displacement_along_one_axis_at_0_K_Å": {"In": 0.044, "Te": 0.043}, "rms_displacement_by_axis_at_298_K_Å": {"In": {"c": 0.103, "perpendicular to c": 0.145}, "Te": {"c": 0.126, "perpendicular to c": 0.127}}}, "structure": {"cell": {"a": 8.105, "c": 7.352}, "sites": [["In", "4d", 0, 0.5, 0.25], ["Te", "2a", 0, 0, 0], ["Te", "8h", 0.1947, 0.3201, 0]], "relaxed_in": "r²SCAN+rVV10", "starting_structure": "a calculated one from the Alexandria database"}, "ground_state": {"method": "r²SCAN+rVV10", "program": "dft", "energy_above_hull_meV_per_atom": 0, "magnetic_order": "none"}, "notes_on_the_results": {"notes": ["The optical frequencies at Γ are without the shift of the longitudinal modes, which takes none above the highest.", "The zone's boundary is listed only where a wave doubles the cell. The softest mode there has 79% of its kinetic energy on Te and 21% on In, and moves the atoms mostly perpendicular to c. Te moves furthest."]}, "run_times": {"this_property": ["r²SCAN+rVV10 single point (7 atoms, 128 k-points): 11 s on 4 vCPUs (AMD EPYC).", "r²SCAN+rVV10 single point, 31 runs: from 10 s (7 atoms, 128 k-points) to 26 s (14 atoms, 64 k-points) on 16 vCPUs (AMD EPYC), summing to 9.1 min.", "r²SCAN DFPT permittivity and Born charges with their ground state (7 atoms, 96 k-points, 7×7×7 k-mesh for the density and further k-points of its own for the field's response): 46 s on 16 vCPUs (AMD EPYC).", "phonopy, phonon spectrum and thermal properties from given force constants (7 atoms): 2 s on 4 vCPUs (Intel Xeon).", "phonopy, phonon density of states from given force constants (7 atoms): 2 s on 4 vCPUs (Intel Xeon).", "phonopy, phonon dispersion from given force constants (7 atoms): 1 s on 4 vCPUs (Intel Xeon).", "Together these used 2.7 vCPU-hours."]}}